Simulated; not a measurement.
{"formula": "Mg2Co3Ga", "space_group": "R-3m", "property": "magnetic moments under pressure", "method": {"name": "r²SCAN, from cells of slightly less and more volume with the shape and atoms relaxed, at 0 K", "program": "dft", "known_error": "In our tests of r²SCAN on three strongly magnetic metals, the net moment's fall with pressure was within 12% of the measured one in two of them, but three times too small in YFe₂, and in 29 crystals whose d ln m/d ln V was 1 or more, another meta-GGA found no magnetic order in half, and typically differed by a factor of two in the rest."}, "notes": ["The remaining notes are on the crystal's structure and ground state.", "r²SCAN can give a metal moments that are too large, or that the real one lacks, and can choose the wrong order."], "values": {"log_moment_slope_with_log_volume": 0.66, "hydrostatic_bulk_modulus_GPa": 116}, "structure": {"cell": {"a": 4.893, "c": 12.09}, "sites": [["Mg", "6c", 0, 0, 0.3795], ["Co", "9d", 0.5, 0, 0.5], ["Ga", "3a", 0, 0, 0]], "relaxed_in": "r²SCAN", "starting_structure": "a calculated one from the Alexandria database"}, "ground_state": {"method": "r²SCAN", "program": "dft", "energy_above_hull_meV_per_atom": 0, "magnetic_order": "ferromagnetic"}, "notes_on_the_results": {"notes": ["With 2% less and more volume (steps of 0.02 in ln V), and the shape and atoms relaxed, in the same magnetic order, the pressure changes by +2.43 and −2.21 GPa, which is a bulk modulus of 116 GPa. Each 1% of volume changes a by 0.32% and c by 0.36%.", "The integral of the spin density's size, which is 0.94 μB per atom, changes by −1.31% when squeezed and by +1.32% when stretched, so d ln m/d ln V is 0.66. The net moment changes by −0.032 and +0.034 μB per formula unit."]}, "run_times": {"this_property": ["r²SCAN relaxation in a fixed cell, 5 runs (6 atoms, 10×10×10 k-mesh, spin-polarised): from 6 s (1 step) to 9 s (3 steps) on 16 vCPUs (AMD EPYC), summing to 37 s."]}}